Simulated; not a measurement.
{"formula": "LiCl2F8", "space_group": "C2/c", "property": "band gap", "method": {"name": "HSE06, without phonons or spin–orbit coupling", "program": "dft", "known_error": "In our tests HSE06 and r²SCAN disagreed on which magnets are half-metals, as on Co₂MnSi and Co₂FeSi, and we have no test of one spin's gap against measurement."}, "notes": ["HSE06 exaggerates a metal's splitting of the spins, and can make a half-metal of one that really has no such gap, or no moments.", "The calculation keeps the crystal's symmetry, so it could miss a gap that needs orbitals or charges to order, or atoms to pair.", "The remaining notes are on the crystal's structure and ground state.", "Without a U, r²SCAN+rVV10 can turn an insulating oxide or halide with moments into a metal.", "r²SCAN+rVV10 can give a metal moments that are too large, or that the real one lacks, and can choose the wrong order."], "caution": "The crystal's structure or ground state is in some doubt; see the notes after the results.", "structure": {"cell": {"a": 12.478, "b": 5.284, "c": 10.463, "beta": 123.81}, "sites": [["Li", "4e", 0, 0.0309, 0.25], ["Cl", "8f", 0.1343, 0.1926, 0.105], ["F", "8f", 0.1051, 0.3472, 0.2314], ["F", "8f", 0.1101, 0.108, 0.6789], ["F", "8f", 0.1358, 0.4702, 0.0281], ["F", "8f", 0.1463, 0.0211, 0.9647]], "relaxed_in": "r²SCAN+rVV10", "starting_structure": "a calculated one from the Alexandria database"}, "values": {"band_gap_eV": 0.0, "gap_of_one_spin_eV": 5.86, "sizes_of_the_largest_moments_within_atomic_spheres_μB": {"F": 0.12, "Cl": 0.1}}, "ground_state": {"method": "r²SCAN+rVV10", "program": "dft", "energy_above_hull_meV_per_atom": 91, "band_gap_eV": 0.0, "magnetic_order": "ferromagnetic", "kind_of_order_is_decided_in_this_method": false}, "notes_on_the_results": {"notes": ["The bands touch, cross or nearly do, so any gap is under 0.05 eV.", "The band edges aren't followed once the gap has closed, so how far the bands overlap or have crossed is unknown.", "It is a half-metal in HSE06: the majority spin has a gap of 5.86 eV, with the Fermi level about 1.0 eV above the gap's lower edge.", "In r²SCAN+rVV10 it is a half-metal too.", "The remaining notes are on the crystal's structure and ground state.", "The crystal's relaxation moved far from the starting structure.", "Started from a learned potential's guess instead, DFT relaxes the crystal into another form, with space group C2/m and 12.70 Å³ per atom, which is 23 meV per atom lower, and which the energy above the hull doesn't count.", "The magnetic order is undecided, since a rougher run with opposed spins, which are slight within the atomic spheres, ended near or below parallel spins and wasn't followed up.", "The ground state's Fermi level lies about 0.4 eV below a gap of about 3.7 eV, with 2 holes between them for every 22 atoms."]}, "run_times": {"this_property": ["HSE06 single point with band energies (22 atoms, 60 k-points, bands at 10 k-points, spin-polarised): 40 s on 16 vCPUs (AMD EPYC)."]}}